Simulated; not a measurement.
{"formula": "Ba3Sr2Al5Sn", "space_group": "P-6m2", "property": "Bader charges", "method": {"name": "r²SCAN, with Bader's analysis of the density", "program": "our DFT code", "known_error": "In our tests on over 100 crystals, our DFT code's and VASP's mean charges of an element differed by 0.01 e in the median, and by about 0.3 e at most, in perchlorates, where our DFT code's match a calculation with all the electrons."}, "notes": ["Sites are numbered by element in the order of the structure's list, and are given only where an element's atoms differ by 0.05 e or more.", "A Bader charge is not an oxidation state: in a salt it's usually smaller, and in an alloy it also counts how the atoms share the space.", "Our own script averages the atoms' charges, and gives any maximum of the density on a bond between two like atoms of a non-metal or metalloid to those atoms.", "Electrons between the atoms, as in an electride, count as an atom's unless the density has a maximum there.", "The values leave out spin–orbit coupling."], "values": {"mean_charges_e": {"Ba": 1.02, "Sr": 1.27, "Al": -0.68, "Sn": -2.19}, "charges_of_unlike_sites_e": {"Ba1": 1.06, "Ba2": 1.0, "Al1": -0.96, "Al2": -0.5}, "mean_basin_volumes_Å3": {"Ba": 29.7, "Sr": 24.9, "Al": 28.7, "Sn": 62.8}}, "structure": {"cell": {"a": 6.005, "c": 11.06}, "sites": [["Ba", "1a", 0, 0, 0], ["Ba", "2h", "1/3", "2/3", 0.3274], ["Sr", "2i", "2/3", "1/3", 0.1986], ["Al", "2g", 0, 0, 0.3194], ["Al", "3k", 0.8231, 0.1769, 0.5], ["Sn", "1c", "1/3", "2/3", 0]], "relaxed_in": "r²SCAN", "starting_structure": "a calculated one from the Open Quantum Materials Database"}, "ground_state": {"method": "r²SCAN", "program": "our DFT code", "energy_above_hull_meV_per_atom": 45, "magnetic_order": "none"}, "run_times": {"this_property": ["Our DFT code, r²SCAN single point with Bader charges (11 atoms, 320 k-points): 26 s on 4 vCPUs (AMD EPYC)."]}}